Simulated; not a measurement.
{"formula": "LuInF6", "space_group": "Fm-3m", "property": "orbital make-up of the electronic states", "method": {"name": "r²SCAN, with Löwdin's projections of the states", "program": "our DFT code", "known_error": "In our tests on 61 crystals, our DFT code and VASP agreed within 0.05 eV on a centre and 1 point on a share nine times in ten, but another choice of orbitals often changes a share by 10 to 60% of itself, and typically moves a centre by 0.1 eV, or by 0.3 for an early metal's d and 0.7 for a metal's p."}, "notes": ["Our DFT code projects the states on free atoms' orbitals, made orthogonal by Löwdin's method, and our own script averages over energy, so counts and shares are approximate.", "A shell's centre is the mean energy of the middle 80% of its filled states, over all its element's atoms, and its marks are the means around their 10% and 90% points. Its count includes its share of the bonds, so a formally empty shell has one too.", "What a shell has below the lowest energy that is counted, as in the 2s bands of N, O and F, is left out, so its count can be short.", "Energies are from the valence-band top, and states are counted down to −12 eV, or −17 for In 5s. A shell may have gaps between its marks, so its centre is a mean and needn't be a level. Weight in a distant band can pull a mark far out, and the centre too.", "The shares of the highest filled and the lowest empty state are means over any states that are degenerate with them. Those within 0.3 eV can differ, since a flatter band nearby can outweigh that state.", "The d shell of Lu is wide enough to take in part of the neighbours' states, so its weight in the filled states can be too high.", "r²SCAN puts Lu's filled 4f levels too high, so their centre is too shallow, and their share of the highest filled states can be too high.", "These states are calculated without spin–orbit coupling, which would split In 5p and Lu 4f.", "The remaining notes are on the crystal's structure and ground state.", "The gap of a halide in r²SCAN is typically 25 to 35% too narrow, by our tests."], "caution": "Some of these results are doubtful; see the notes after them.", "structure": {"cell": {"a": 8.401}, "sites": [["Lu", "4a", 0, 0, 0], ["In", "4b", 0.5, 0.5, 0.5], ["F", "24e", 0.2533, 0, 0]], "relaxed_in": "r²SCAN", "starting_structure": "a calculated one, made by putting other elements into a structure from the Materials Project or the Crystallography Open Database and relaxing it with the learned potential PET-OMat"}, "values": {"filled_shells": {"Lu 5d": {"electrons_per_atom": 0.9, "centre_eV": -2.46, "lower_mark_eV": -3.9, "upper_mark_eV": -1.9}, "Lu 4f": {"electrons_per_atom": 14.0, "centre_eV": -0.29, "lower_mark_eV": -1.1, "upper_mark_eV": -0.1}, "In 5s": {"electrons_per_atom": 0.4, "centre_eV": -4.93, "lower_mark_eV": -5.1, "upper_mark_eV": -4.5}, "In 5p": {"electrons_per_atom": 0.5, "centre_eV": -3.21, "lower_mark_eV": -3.8, "upper_mark_eV": -1.7}, "F 2p": {"electrons_per_atom": 5.6, "centre_eV": -1.99, "lower_mark_eV": -3.8, "upper_mark_eV": -1.1}}, "shares_within_0.3_eV_of_the_valence_band_top_percent": {"Lu 4f": 86, "F 2p": 13}, "shares_within_0.3_eV_of_the_conduction_band_bottom_percent": {"In 5s": 43, "F 2p": 7, "In 5p": 1, "the rest": 48}, "shares_of_the_highest_filled_state_percent": {"Lu 4f": 75, "F 2p": 24, "the rest": 1}, "shares_of_the_lowest_empty_state_percent": {"In 5s": 42, "F 2p": 5, "the rest": 53}}, "ground_state": {"method": "r²SCAN", "program": "our DFT code", "energy_above_hull_meV_per_atom": 41, "magnetic_order": "none"}, "notes_on_the_results": {"notes": ["The rest of the states lies in shells that aren't named, such as most elements' outer s, or in no orbital, as between the atoms. At the conduction-band bottom it is so large that the named shells are a poor description. Most metals' empty p shells aren't projected on, so their neighbours' counts and shares take in part of that weight."]}, "run_times": {"this_property": ["Our DFT code, r²SCAN single point with density of states (8 atoms, 5×5×5 k-mesh, 12×12×12 k-mesh for the density of states): 17 s on 4 vCPUs (Intel Xeon)."]}}